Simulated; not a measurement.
{"formula": "NiPt5Ag2", "space_group": "I4/mmm", "property": "Bader charges", "method": {"name": "r²SCAN, with Bader's analysis of the density", "program": "our DFT code", "known_error": "In our tests on over 100 crystals, our DFT code's and VASP's mean charges of an element differed by 0.01 e in the median, and by about 0.3 e at most, in perchlorates, where our DFT code's match a calculation with all the electrons."}, "notes": ["Sites are numbered by element in the order of the structure's list, and are given only where an element's atoms differ by 0.05 e or more.", "A Bader charge is not an oxidation state: in a salt it's usually smaller, and in an alloy it also counts how the atoms share the space.", "Our own script averages the atoms' charges, and gives any maximum of the density on a bond between two like atoms of a non-metal or metalloid to those atoms.", "Electrons between the atoms, as in an electride, count as an atom's unless the density has a maximum there.", "The values leave out spin–orbit coupling.", "The remaining notes are on the crystal's structure and ground state.", "r²SCAN can give a metal moments that are too large, or that the real one lacks, and can choose the wrong order."], "values": {"mean_charges_e": {"Ni": 0.58, "Pt": -0.21, "Ag": 0.23}, "charges_of_unlike_sites_e": {"Pt1": -0.08, "Pt2": -0.24}, "mean_basin_volumes_Å3": {"Ni": 9.8, "Pt": 16.6, "Ag": 14.7}}, "structure": {"cell": {"a": 3.901, "c": 16.03}, "sites": [["Ni", "2a", 0, 0, 0], ["Pt", "2b", 0, 0, 0.5], ["Pt", "8g", 0, 0.5, 0.1164], ["Ag", "4e", 0, 0, 0.2502]], "relaxed_in": "r²SCAN", "starting_structure": "a calculated one from the Alexandria database"}, "ground_state": {"method": "r²SCAN", "program": "our DFT code", "energy_above_hull_meV_per_atom": 57, "magnetic_order": "ferromagnetic"}, "run_times": {"this_property": ["Our DFT code, r²SCAN single point with Bader charges (8 atoms, 784 k-points, spin-polarised): 88 s on 4 vCPUs (AMD EPYC)."]}}